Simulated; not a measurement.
{"formula": "CaY2O4", "space_group": "Fd-3m", "property": "surface energy and band edges", "of": {"face": "(1 0 0)", "terminations": ["half a plane of Ca, with 2 O at 1.07 Å beneath it as cut", "half a plane of Ca, with 2 O at 1.07 Å beneath it as cut"]}, "method": {"name": "r²SCAN on a slab, with HSE06 for the band edges that are marked so", "program": "dft", "known_error": "In our tests on ten faces, ionisation energies were on average 0.4 eV off in HSE06 and 0.8 in r²SCAN, and up to 1.1 and 1.7 too low (MgO), and seven faces' affinities 0.3 and 0.4 eV off on average, and up to 0.9 and 1.2; the surface energy is untested."}, "notes": ["The band edges are the crystal's own, and leave out the face's states in the gap, which either side may hold.", "The cut leaves half of one plane on each side, and a face that ends in a whole plane can have very different values.", "The cut breaks 8.7 Y–O (2.28 Å) and 4.3 Ca–O (2.29 Å) bonds per nm², for the two new faces together.", "The slab's two sides end in the same planes, but their atoms may lie differently, so its energy and stress are their means, and any pair of numbers has one for each.", "The slab is bare and stoichiometric. A learned potential (PET-OMat) chose its cut and starting positions, from which r²SCAN relaxed it, with its middle held. A reconstruction may have been missed.", "The remaining notes are on the crystal's structure and ground state.", "The gap in r²SCAN is typically 20 to 30% too narrow, by our tests."], "caution": "Some of these results are doubtful; see the notes after them.", "values": {"mean_surface_energy_J_per_m2": 1.07, "ionisation_energy_eV": [5.31, 5.26], "electron_affinity_eV": [0.5, 0.46], "ionisation_energy_hse06_eV": [5.98, 5.93], "electron_affinity_hse06_eV": [0.18, 0.13], "filled_surface_states_above_valence_top_eV": 0.45, "empty_surface_states_below_conduction_bottom_eV": 0.54, "mean_tensile_surface_stress_averaged_over_directions_N_per_m": 0.5, "outer_atoms_move_out_from_slab_middle_A": [{"Ca": -0.93}, {"Ca": -1.38}]}, "structure": {"origin_choice": 2, "cell": {"a": 9.6}, "sites": [["Ca", "8a", 0.125, 0.125, 0.125], ["Y", "16d", 0.5, 0.5, 0.5], ["O", "32e", 0.263, 0.263, 0.263]], "relaxed_in": "r²SCAN", "starting_structure": "a calculated one from the Materials Project", "slab": {"atoms": 140, "thickness_A": 24.0, "surface_cell": {"a": 6.79, "b": 13.58, "gamma": 90.0}}}, "ground_state": {"method": "r²SCAN", "program": "dft", "energy_above_hull_meV_per_atom": 57, "magnetic_order": "none"}, "notes_on_the_results": {"notes": ["Relaxing forms new Ca–O bonds of 2.30 Å in place of severed ones.", "It moves Ca atoms by up to 2.2 Å, so the values are of a face that has rearranged, and may no longer end as it was cut.", "The lowest of the face's empty states lies only 1.00 eV under the lower of the two vacuum levels. If it's on that side, it may reach well outside the face."]}, "run_times": {"this_property": ["The learned potential PET-OMat, first guess at the structure, which DFT may not use (14 atoms): 9 s on 4 vCPUs (AMD EPYC).", "The learned potential PET-OMat, screening and relaxations of candidate slabs, 3 runs (at most 128 atoms): from 3.0 min (1 face) to 5.7 min (7 faces) on 16 vCPUs, summing to 13 min.", "r²SCAN single point, 9 runs (cell with vacuum): from 15 s (84 atoms, 2 k-points) to 96 s (168 atoms, 4 k-points) on 16 vCPUs (AMD EPYC), summing to 7.2 min.", "r²SCAN single point, 3 runs (28 atoms): from 21 s (30 k-points) to 47 s (36 k-points) on 4 vCPUs (Intel Xeon), summing to 99 s.", "r²SCAN single point (84 atoms, 6 k-points, cell with vacuum): 33 s on 16 vCPUs (AMD EPYC).", "r²SCAN relaxation in a fixed cell (84 atoms, 6 k-points, cell with vacuum, 6 steps): 53 s on 16 vCPUs (AMD EPYC).", "r²SCAN relaxation in a fixed cell, 5 runs (cell with vacuum): from 32 s (56 atoms, 6 k-points, 7 steps) to 2.2 min (168 atoms, 4 k-points, 6 steps) on 16 vCPUs (AMD EPYC), summing to 7.1 min.", "r²SCAN single point with band energies, 3 runs (cell with vacuum): from 68 s (84 atoms, 6 k-points, bands at 14 k-points) to 3.6 min (168 atoms, 4 k-points, bands at 14 k-points) on 16 vCPUs (AMD EPYC), summing to 8.0 min.", "r²SCAN single point with band energies (14 atoms, 3×3×3 k-mesh, bands at 1 k-point): 5 s on 4 vCPUs (AMD EPYC).", "HSE06 single point with band energies (14 atoms, 3×3×3 k-mesh, bands at 2 k-points): 13 s on 16 vCPUs (AMD EPYC).", "HSE06 single point, 3 runs (cell with vacuum): from 73 s (84 atoms, 2 k-points) to 2.5 min (112 atoms, 2 k-points) on 16 vCPUs (AMD EPYC), summing to 4.9 min.", "Together these used 11 vCPU-hours.", "These runs were for 3 cuts of its faces together."]}}